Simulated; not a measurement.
{"formula": "NaCaIrH6", "space_group": "F-43m", "property": "Seebeck coefficient against doping and temperature", "of": {"carriers": "electrons"}, "method": {"name": "Boltzmann equation at a constant relaxation time, on r²SCAN's bands with spin–orbit coupling", "program": "The DFT code and BoltzTraP2 26.3.1", "known_error": "In our only tests with gaps over 1 eV in r²SCAN, on three oxides and TiCoSb, whose gaps reach 2.2 eV, it fell short of all 14 measured coefficients, typically by a third."}, "notes": ["BoltzTraP2 interpolated the bands from 61 k-points that symmetry leaves distinct, and misses further points near the edges by about 1 meV.", "Each mass is that of one parabolic band with as many electrons and the same conductivity or Seebeck coefficient.", "While one sign of carrier conducts, the coefficient depends on how the relaxation time changes with energy, and not on its length. The second set of values has scattering in proportion to the density of states, which in doped crystals missed measurements by more, nearly always falling short, and sometimes had the wrong sign.", "The highest power factor is sought among the dopings of 10¹⁷ to 10²¹ per cm³ that give the coefficient the carriers' own sign, and leave the Fermi level within 0.5 eV of the gap.", "Doping only moves the Fermi level in the static crystal's bands, which is crude at 10²¹ per cm³. Phonon drag and polarons are left out, and whether the crystal can be so doped or so heated isn't calculated.", "The remaining notes are on the crystal's structure and ground state.", "The gap in r²SCAN is typically 20 to 30% too narrow, by our tests.", "With spin–orbit coupling a gap in r²SCAN is usually too narrow, so it needn't be nearer the real one than the gap without."], "structure": {"cell": {"a": 7.175}, "sites": [["Na", "4a", 0, 0, 0], ["Ca", "4b", 0.5, 0.5, 0.5], ["Ir", "4c", 0.25, 0.25, 0.25], ["H", "24g", 0.0177, 0.25, 0.25]], "relaxed_in": "r²SCAN", "starting_structure": "a calculated one from the Materials Project"}, "values": {"net_doping_per_cm3": [1e+18, 1e+19, 1e+20, 1e+21], "seebeck_coefficient_microvolt_per_K": {"300 K": [-509, -312, -134, -35], "600 K": [-599, -401, -211, -68], "900 K": [-652, -454, -260, -97]}, "seebeck_coefficient_with_scattering_by_density_of_states_microvolt_per_K": {"300 K": [-461, -266, -99, -18], "600 K": [-550, -353, -166, -38], "900 K": [-601, -403, -211, -57]}, "conductivity_over_relaxation_time_1e18_per_ohm_m_s": {"300 K": [0.051, 0.51, 5.0, 45], "600 K": [0.05, 0.49, 4.9, 45], "900 K": [0.048, 0.48, 4.7, 43]}, "fermi_level_above_the_conduction_band_bottom_eV": {"300 K": [-0.09, -0.03, 0.06, 0.3], "600 K": [-0.23, -0.11, 0.03, 0.29], "900 K": [-0.4, -0.22, -0.02, 0.28]}, "conductivity_mass_in_electron_masses": {"300 K": [0.55, 0.55, 0.56, 0.62], "600 K": [0.57, 0.57, 0.58, 0.63], "900 K": [0.59, 0.59, 0.59, 0.65]}, "seebeck_mass_in_electron_masses": {"300 K": [1.1, 1.1, 1.1, 1.2], "600 K": [1.1, 1.1, 1.1, 1.2], "900 K": [1.1, 1.1, 1.1, 1.2]}, "highest_power_factor_over_relaxation_time_1e10_W_per_m_K2_s": {"300 K": 9.1, "600 K": 25, "900 K": 44}, "doping_at_that_power_factor_per_cm3": {"300 K": 1e+20, "600 K": 3e+20, "900 K": 5e+20}, "seebeck_coefficient_at_that_power_factor_microvolt_per_K": {"300 K": -129, "600 K": -136, "900 K": -139}, "gap_of_these_bands_eV": 3.51}, "ground_state": {"method": "r²SCAN", "program": "dft", "energy_above_hull_meV_per_atom": 0, "magnetic_order": "none"}, "notes_on_the_results": {"notes": ["The bands have a gap of 3.51 eV, against a gap of 3.83 eV without spin–orbit coupling.", "Within 0.3 eV of their bottom, the conduction bands have minima at X (3 valleys). Valleys with a barrier of under 15 meV between them count as one."]}, "run_times": {"this_property": ["r²SCAN+SOC single point with band energies, 2 runs (9 atoms, 5×5×5 k-mesh): 16 s (bands at 21 k-points) and 17 s (bands at 22 k-points) on 4 vCPUs (Intel Xeon).", "r²SCAN+SOC single point with band energies (9 atoms, 5×5×5 k-mesh, bands at 54 k-points): 10 s on 16 vCPUs (Intel Xeon).", "BoltzTraP2, band interpolation and Boltzmann transport (9 atoms, 12 bands, 61 irreducible k-points): 10 s on 4 vCPUs (AMD EPYC).", "BoltzTraP2, band interpolation and search for valleys (9 atoms, 12 bands, 61 irreducible k-points): 4 s on 4 vCPUs (AMD EPYC).", "Together these used 5.8 vCPU-minutes."]}}